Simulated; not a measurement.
{"material": "amorphous Zr₃₇La₃₆Hf₂₇ oxide", "nominal_atomic_percent": {"Hf": 9.57, "La": 12.77, "O": 64.54, "Zr": 13.12}, "how_its_cells_were_made": "The learned potential PET-MAD-S 1.6 cooled 6 melts of about 99 atoms (starting temperature 4200 to 4500 K) at 92 to 98 K/ps, with its pressure corrected to DFT's, to 45% of their starting temperature, and then to 300 K in a few ps. VASP, in r²SCAN+rVV10 without spin, then relaxed each glass's atoms and volume at 0 K. Springs kept the hot anions from pairing. So fast a quench leaves more disorder than a real glass has, and the composition may really crystallise or unmix.", "cells": 6, "density": {"method": "The volume that VASP's r²SCAN+rVV10 gave after the learned potential's quench.", "known_error": "It was 4% from the measured density (root mean square) in 45 oxide glasses and dense films.", "g_per_cm3": 6.82}, "thermal_conductivity": {"method": "Calculated by the harmonic theory of Allen and Feldman, in r²SCAN+rVV10 without spin, by our plane-wave PAW DFT code. That relaxed each cell's atoms again at its volume, to 0.003 eV/Å, and found its force constants by perturbation theory, at 500 eV and Γ. They were interpolated to 4×4×4 wavevectors, with the long-ranged forces of the Born charges. A mode's diffusivity sums its couplings to the others by the heat flux, and we gave that sum's delta function a Gaussian's standard deviation of 0.96 to 1.1 meV, which is four spacings of the lower half of the modes. The modes have Bose–Einstein statistics, and the structure is frozen at every temperature. Anharmonicity, the long free paths of sound waves, any electrons' heat and a film's interfaces are left out.", "known_error": "It usually reads low, and it failed its check on films. For about 55 bulk oxide glasses at room temperature, it gave a median 0.8 of the measured value, and 0.65 to 1.1 for eight in ten. About a quarter of those were measured as diffusivities, which we multiplied by our own heat capacities. For 19 oxide and nitride films the median was 0.8 too, but that range was 0.5 to 1.6, and it predicted the changes between one laboratory's films no better than assuming none. In–Zn and In–Ga–Zn oxides read 0.45 to 0.75, and no oxide of Hf or Zr could be checked. Other temperatures are nearly unchecked, and the cold values can be much lower still, as Si₃N₄'s was at 100 K.", "numerical_tests": "In tests on three to fourteen oxide cells each, other k-points, a higher cutoff or HSE06 moved the value at 300 K by under 2%. Twice the atoms moved Al₂O₃'s by 2%, and SiO₂'s by −1 ± 8%. VASP's force constants, with our own sum, agreed within 3% in two cells.", "at_300_k_w_per_m_k": 0.824, "its_standard_error_over_the_cells": 0.004, "by_cell_at_300_k_w_per_m_k": {"1": 0.812, "2": 0.834, "3": 0.834, "4": 0.821, "5": 0.815, "6": 0.829}, "thermal_diffusivity_at_300_k_mm2_per_s": 0.349, "by_temperature_w_per_m_k": {"100 K": 0.43, "150 K": 0.586, "200 K": 0.696, "250 K": 0.772, "300 K": 0.824, "400 K": 0.887, "500 K": 0.921, "600 K": 0.941}}, "minimum_thermal_conductivity": {"method": "Cahill and Pohl's formula, for comparison, with the speeds of sound from Voigt's averages of VASP's r²SCAN+rVV10 elastic constants. For those a learned potential proposed how the ions follow a strain.", "known_error": "For about 75 oxides and nitrides, the value at 300 K was a median 1.0 times the measured one, and 0.7 to 1.6 for eight in ten. Such cells' Young's moduli average about a fifth under the measured ones, so the speeds are probably a tenth low.", "longitudinal_and_transverse_speeds_km_per_s": [5.07, 2.5], "at_300_k_w_per_m_k": 0.87, "at_high_temperature_w_per_m_k": 0.97}, "thermodynamics": {"method": "Our harmonic sums over the same r²SCAN+rVV10 modes of our DFT code, at constant volume.", "known_error": "They weren't checked against measurements. They leave out anharmonicity, expansion, the glass transition and the configurational entropy.", "heat_capacity_j_per_g_k": {"100 K": 0.154, "150 K": 0.226, "200 K": 0.28, "250 K": 0.319, "300 K": 0.346, "400 K": 0.379, "500 K": 0.398, "600 K": 0.409}, "vibrational_entropy_at_300_k_j_per_k_and_mole_of_atoms": 22.0, "zero_point_energy_mev_per_atom": 61.1}, "vibrations": {"method": "Our sums over the same harmonic r²SCAN+rVV10 modes and Allen–Feldman diffusivities of our DFT code, with the cells pooled. A participation ratio is 1 where all atoms share a mode's energy equally.", "known_error": "They weren't checked against measurements. In four cells of various glasses, VASP's wavenumbers agreed within about 5 cm⁻¹ (root mean square). So small a cell describes the lowest band poorly, and overstates a localised mode's participation ratio.", "columns": ["per cent of the modes", "their mean diffusivity in mm²/s", "per cent of the conductivity at 300 K", "their mean participation ratio at Γ", "per cent of the infrared intensity at Γ, by the Born charges of every cell"], "by_wavenumber_per_cm": {"0 to 50": [2.1, 0.825, 6.3, 0.2, 0.2], "50 to 100": [9.0, 0.494, 15.8, 0.23, 1.4], "100 to 150": [10.9, 0.412, 15.8, 0.29, 2.8], "150 to 200": [9.7, 0.351, 11.6, 0.37, 5.4], "200 to 250": [9.2, 0.29, 8.8, 0.4, 8.7], "250 to 300": [8.3, 0.276, 7.2, 0.38, 15.5], "300 to 350": [8.0, 0.313, 7.4, 0.38, 16.3], "350 to 400": [7.9, 0.315, 6.9, 0.36, 14.8], "400 to 450": [7.4, 0.304, 5.8, 0.33, 10.4], "450 to 500": [6.8, 0.291, 4.7, 0.31, 8.9], "500 to 550": [6.0, 0.296, 3.9, 0.3, 6.0], "550 to 600": [4.6, 0.283, 2.6, 0.28, 4.4], "600 to 650": [2.8, 0.251, 1.3, 0.26, 1.8], "650 to 700": [3.1, 0.227, 1.1, 0.23, 1.3], "700 to 750": [2.8, 0.148, 0.6, 0.16, 1.3], "750 to 800": [1.4, 0.075, 0.1, 0.1, 0.7], "800 to 850": [0.2, 0.039, 0.0, 0.04, 0.2]}}, "dielectric_response": {"method": "Perturbation theory in r²SCAN+rVV10 by our DFT code, on a shifted 2×2×2 mesh, with the ions' part from the harmonic modes at Γ. One soft mode can dominate that part in a cell, so these are medians over every cell.", "known_error": "These weren't themselves checked against measurements. In 356 oxide cells both constants were a median 2% above those of a method in VASP, whose static constant erred by about 25% against measured oxides. That one was 1.6 to 1.8 times too high for five of nine films with much La or Zr, and only 0.4 to 0.6 of the four highest measured constants, those of Nb₂O₅, SrTa₂O₆, LaLuO₃ and a bismuth borate.", "electronic_dielectric_constant": 4.42, "static_dielectric_constant": 24.6, "mean_born_charges_e": {"Hf": 4.93, "La": 4.26, "O": -2.59, "Zr": 5.02}}, "run_times": ["r²SCAN+rVV10 relaxation, perturbation theory with a field and Allen–Feldman sums in our DFT code, 6 runs (96 to 104 atoms): 664 to 899 s each on 16 vCPUs (AMD EPYC)."]}